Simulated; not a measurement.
{"material": "amorphous SiO₂/largely crystalline HfO₂ with an oxide layer of 50% Ce and 50% Dy", "family": "dipole layers between amorphous silica and largely crystalline hafnia", "design": {"dopant": "Ce", "codopant": "Dy", "share": 50}, "added_cations_1e14_per_cm2": {"Ce": 3.63, "Dy": 3.63}, "method": "Learned potentials made this structure. NEP89 quenched the two films, and PET-MAD relaxed them, and then, with every mass set to 25 u, melted the middle of the stack at 5000 K, held it at 3200 K for 4.5 ps, cooled it to 1400 K in 9 ps and then to 100 K, and relaxed it. r²SCAN in our DFT code at 500 eV (PAW, Γ point, dipole correction) then relaxed it for up to 12 steps, towards 0.12 eV/Å. Atoms tagged 0 stayed where the potentials put them, and those tagged 2 moved as one body. The undoped stacks' and crystalline oxides' values were calculated beforehand in our DFT code, with the same PAW files. A threshold shift is the vacuum step of a blank, which is the same stack with a layer of HfO₂, less this stack's. The learned potential is poor for open 4f shells, so it melted Y in place of Dy, and only the DFT relaxation tells the two apart. There Dy is trivalent, with its 4f electrons held in the core, so their levels are left out of the gap.", "check_against_measurements": "This method missed its check: for six elements, differences between mean shifts were 0.32 V off, where 0.25 was allowed and predicting no change gives 0.44. That supports a large change's direction, and not its size. The other quantities are unchecked. No measured shift was compared for Ce. Measured with Dy alone, in other stacks: about −0.25 V from a 1 nm cap, of which an unknown share reached the interface (Van Elshocht et al., Journal of Vacuum Science and Technology B 27, 209, 2009).", "limits": "There is no silicon channel, gate metal or fixed charge, and the layer was put at the interface by hand. The potentials have no explicit long-range electrostatics. PET-MAD's energies favour large dipoles more than r²SCAN's do, so it probably exaggerates differences between layers. The slab's free faces can set its gap. The melt's height is fixed by an assumed volume for each oxide, which the added thickness mostly repeats.", "note": "This is one small glass. Its step scatters from glass to glass by 0.6 to 1.2 V, depending on the layer, so only the mean of many is a prediction. A state's shares are as our DFT code divides it among the atoms, and another division would give other shares.", "caution": "Some of these results are doubtful; see the notes after them.", "zero_of_the_shifts": "The blank only adds HfO₂ to HfO₂, which should shift nothing, yet its vacuum step lies 0.26 ± 0.05 V from that of the stack with no layer, for an unknown cause. So the zero of these shifts is unsure by about that much, and those from the blank were mostly more negative than the measured ones.", "threshold_shift_of_all_cells_V": {"mean": -0.493, "standard_error": 0.064, "cells": 121, "mean_from_the_stack_with_no_layer": -0.224}, "r2SCAN": {"vacuum_step_hafnia_less_silica_eV": -1.759, "slab_gap_eV": 1.129, "highest_filled_state_shares": {"O": 0.95, "Si": 0.03, "Hf": 0.01, "Ce": 0.0, "Dy": 0.0}, "lowest_empty_state_shares": {"O": 0.03, "Si": 0.0, "Hf": 0.0, "Ce": 0.96, "Dy": 0.0}, "threshold_shift_V": 0.985, "largest_force_left_eV_per_angstrom": 0.053, "dopants": {"Ce": {"effective_coordination_number": 4.5, "oxygen_bond_angstrom": 2.206, "share_of_its_oxygens_on_Si": 0.2, "share_of_its_oxygens_on_Hf": 0.8}, "Dy": {"effective_coordination_number": 5.25, "oxygen_bond_angstrom": 2.257, "share_of_its_oxygens_on_Si": 0.21, "share_of_its_oxygens_on_Hf": 0.89}}, "Si_O_Si_bridges": 42, "oxygens_on_one_Si": 12, "O_O_bonds": 0}, "structure_from_the_learned_potentials": {"cell_angstrom": [10.5, 10.5, 30.0], "elements": "O O O O O O Si O O O O Si O Si O O O O O O Si Si O O O Si O O Si Si O O Si O O O Si Si O O O Si O Si O Si O O O O O Si Si Si O O Si Si O Si O Si O Si O O O Si O O O Si O O O Hf O O O Hf Hf Hf O O O Hf Hf O O O O O O O O O O O Hf O O Hf O Hf O Hf O O Hf Hf O O Hf O O Hf Hf Hf O O O O O Hf Hf Hf O O O O O O Hf O O O Hf Hf O O Hf Hf O O O O O O Ce Ce O O Dy Dy O O Ce Ce O Dy Dy O O O O O", "tags": "1000110101101101010001000110101111010011010010111001100011011011001000101211222212112122121222211111122121122121211221122221211112122112111222121111111111111111111111", "positions_angstrom": [[7.179, 7.096, 15.986], [0.661, 9.747, 8.466], [6.392, 0.08, 6.201], [7.056, 6.276, 8.091], [8.453, 1.679, 12.498], [6.537, 4.469, 9.914], [3.548, 4.322, 8.713], [10.321, 0.417, 18.188], [1.014, 5.761, 5.843], [2.495, 8.217, 9.936], [7.3, 8.653, 13.347], [2.032, 4.522, 6.142], [3.069, 6.414, 12.054], [7.639, 8.966, 9.891], [0.21, 8.219, 6.348], [8.671, 2.086, 9.769], [8.786, 9.761, 7.191], [4.767, 4.316, 11.788], [6.623, 9.384, 8.616], [3.448, 2.837, 9.36], [7.683, 5.137, 9.022], [4.339, 9.842, 13.332], [4.848, 4.446, 7.744], [6.923, 8.059, 6.266], [3.56, 4.6, 5.49], [9.94, 6.793, 9.702], [4.263, 5.249, 14.247], [0.083, 6.417, 8.255], [1.826, 9.694, 9.64], [8.781, 2.547, 8.216], [6.847, 7.885, 10.78], [3.263, 5.592, 9.711], [0.75, 10.159, 15.157], [2.891, 10.389, 12.917], [0.452, 0.403, 6.088], [1.166, 1.938, 12.683], [10.4, 6.648, 6.645], [6.131, 1.59, 6.769], [0.742, 6.569, 10.685], [5.722, 6.604, 12.739], [1.228, 3.154, 5.693], [4.689, 1.928, 14.465], [7.602, 1.926, 7.328], [0.953, 1.858, 6.654], [9.122, 8.24, 9.634], [5.069, 4.354, 6.137], [8.79, 5.727, 10.068], [4.968, 9.028, 12.107], [5.243, 0.681, 13.601], [2.431, 1.623, 7.264], [10.278, 2.245, 7.708], [1.412, 0.361, 12.461], [7.84, 1.426, 11.03], [3.51, 1.493, 8.456], [5.62, 2.829, 5.817], [5.017, 1.381, 7.922], [6.273, 8.062, 12.279], [6.237, 3.757, 11.342], [8.871, 6.285, 6.158], [4.403, 5.643, 12.689], [1.112, 10.28, 10.983], [7.275, 6.494, 6.5], [2.654, 10.472, 18.12], [2.391, 6.693, 10.566], [2.263, 4.556, 7.754], [8.531, 4.134, 8.084], [7.814, 10.338, 10.718], [10.399, 9.663, 7.021], [6.222, 5.468, 5.745], [3.064, 0.186, 9.265], [4.245, 1.308, 15.94], [7.186, 9.444, 7.08], [5.86, 10.451, 19.687], [3.945, 10.251, 24.497], [3.53, 9.1, 20.454], [0.731, 9.048, 17.702], [9.182, 2.605, 22.496], [7.441, 7.811, 24.452], [7.447, 10.254, 24.5], [5.692, 3.852, 24.08], [8.44, 3.688, 19.126], [7.444, 1.194, 22.975], [9.89, 7.594, 17.863], [0.969, 9.006, 19.809], [3.943, 2.558, 24.447], [9.701, 1.794, 16.665], [3.948, 6.439, 22.974], [9.194, 0.075, 22.686], [5.412, 7.819, 18.687], [3.942, 5.002, 24.505], [0.666, 6.369, 20.813], [2.188, 2.598, 22.495], [0.448, 4.998, 24.51], [9.189, 7.852, 22.494], [5.696, 0.076, 22.683], [10.032, 3.713, 20.217], [3.418, 2.675, 13.879], [7.814, 4.714, 15.124], [3.034, 1.934, 17.478], [7.614, 1.406, 20.889], [7.281, 4.092, 12.513], [5.697, 9.104, 24.072], [5.69, 2.602, 22.492], [5.526, 8.684, 20.422], [7.442, 5.003, 24.509], [9.164, 0.526, 19.927], [9.866, 9.71, 15.924], [0.438, 2.556, 24.45], [9.191, 3.853, 24.084], [5.68, 1.855, 20.282], [5.696, 5.323, 22.69], [6.555, 3.702, 19.894], [7.444, 6.442, 22.98], [4.082, 6.526, 20.807], [8.181, 5.598, 18.616], [2.198, 9.1, 24.072], [0.448, 6.436, 22.977], [7.992, 2.97, 14.005], [2.296, 7.632, 18.033], [2.204, 7.848, 22.488], [7.437, 2.56, 24.452], [3.951, 7.809, 24.445], [9.196, 5.326, 22.697], [2.364, 7.355, 20.1], [3.944, 1.19, 22.972], [2.232, 0.236, 20.118], [2.439, 5.277, 19.01], [0.431, 0.963, 20.873], [6.17, 9.952, 16.652], [0.453, 7.807, 24.444], [8.107, 1.386, 15.58], [2.196, 5.32, 22.687], [9.195, 9.105, 24.077], [1.808, 9.194, 15.906], [2.034, 2.255, 19.216], [0.446, 10.247, 24.503], [5.946, 5.517, 15.527], [2.472, 5.682, 16.995], [7.173, 6.832, 20.759], [2.192, 0.072, 22.684], [0.443, 1.188, 22.977], [2.194, 3.852, 24.08], [2.503, 3.643, 16.545], [5.697, 7.851, 22.488], [4.368, 8.947, 14.684], [8.158, 1.744, 18.356], [0.486, 10.08, 13.58], [1.07, 1.221, 15.739], [4.296, 8.797, 16.803], [1.536, 3.926, 20.479], [5.999, 2.817, 14.837], [5.862, 4.587, 17.226], [9.186, 5.746, 16.53], [6.315, 1.604, 16.905], [3.837, 1.298, 20.923], [8.401, 9.257, 19.938], [9.155, 7.31, 20.002], [1.491, 3.322, 14.311], [4.76, 2.176, 18.444], [7.7, 9.126, 15.334], [5.828, 5.674, 19.155], [9.581, 3.653, 17.393], [4.201, 6.6, 16.478], [6.347, 2.147, 11.027], [0.846, 5.779, 15.929], [9.939, 3.077, 14.796]]}, "structure_after_r2SCAN": {"cell_angstrom": [10.5, 10.5, 30.0], "elements": "O O O O O O Si O O O O Si O Si O O O O O O Si Si O O O Si O O Si Si O O Si O O O Si Si O O O Si O Si O Si O O O O O Si Si Si O O Si Si O Si O Si O Si O O O Si O O O Si O O O Hf O O O Hf Hf Hf O O O Hf Hf O O O O O O O O O O O Hf O O Hf O Hf O Hf O O Hf Hf O O Hf O O Hf Hf Hf O O O O O Hf Hf Hf O O O O O O Hf O O O Hf Hf O O Hf Hf O O O O O O Ce Ce O O Dy Dy O O Ce Ce O Dy Dy O O O O O", "tags": "1000110101101101010001000110101111010011010010111001100011011011001000101211222212112122121222211111122121122121211221122221211112122112111222121111111111111111111111", "positions_angstrom": [[6.921, 7.038, 15.914], [0.661, 9.747, 8.466], [6.392, 0.08, 6.201], [7.056, 6.276, 8.091], [8.324, 1.652, 12.488], [6.522, 4.471, 9.896], [3.548, 4.322, 8.713], [9.957, 0.354, 18.108], [1.014, 5.761, 5.843], [2.475, 8.221, 9.909], [7.099, 8.638, 13.333], [2.032, 4.522, 6.142], [2.988, 6.405, 12.016], [7.621, 8.95, 9.885], [0.21, 8.219, 6.348], [8.656, 2.085, 9.772], [8.786, 9.761, 7.191], [4.648, 4.267, 11.672], [6.623, 9.384, 8.616], [3.448, 2.837, 9.36], [7.683, 5.137, 9.022], [4.166, 9.772, 13.218], [4.848, 4.446, 7.744], [6.923, 8.059, 6.266], [3.56, 4.6, 5.49], [9.918, 6.792, 9.69], [4.128, 5.157, 14.13], [0.083, 6.417, 8.255], [1.82, 9.695, 9.61], [8.781, 2.547, 8.216], [6.818, 7.867, 10.764], [3.254, 5.619, 9.678], [0.528, 10.122, 15.068], [2.72, 10.353, 12.848], [0.452, 0.403, 6.088], [0.946, 1.889, 12.605], [10.4, 6.648, 6.645], [6.131, 1.59, 6.769], [0.714, 6.574, 10.68], [5.611, 6.554, 12.651], [1.228, 3.154, 5.693], [4.409, 1.841, 14.374], [7.602, 1.926, 7.328], [0.953, 1.858, 6.654], [9.098, 8.229, 9.62], [5.069, 4.354, 6.137], [8.783, 5.718, 10.078], [4.824, 8.974, 11.996], [5.039, 0.627, 13.511], [2.431, 1.623, 7.264], [10.278, 2.245, 7.708], [1.245, 0.314, 12.388], [7.781, 1.408, 10.988], [3.51, 1.493, 8.456], [5.62, 2.829, 5.817], [5.017, 1.381, 7.922], [6.141, 8.025, 12.215], [6.133, 3.713, 11.268], [8.871, 6.285, 6.158], [4.302, 5.586, 12.589], [1.013, 10.253, 10.908], [7.275, 6.494, 6.5], [2.27, 10.406, 18.016], [2.357, 6.7, 10.521], [2.263, 4.556, 7.754], [8.531, 4.134, 8.084], [7.797, 10.317, 10.713], [10.399, 9.663, 7.021], [6.222, 5.468, 5.745], [3.064, 0.186, 9.265], [3.896, 1.182, 15.814], [7.186, 9.444, 7.08], [5.404, 10.408, 19.544], [3.478, 10.232, 24.36], [3.102, 9.066, 20.345], [0.382, 8.994, 17.586], [8.714, 2.586, 22.358], [6.974, 7.792, 24.314], [6.98, 10.235, 24.362], [5.225, 3.833, 23.942], [8.018, 3.64, 19.019], [6.976, 1.175, 22.837], [9.496, 7.568, 17.751], [0.554, 8.967, 19.694], [3.475, 2.539, 24.309], [9.4, 1.742, 16.605], [3.48, 6.42, 22.836], [8.727, 0.056, 22.548], [4.983, 7.775, 18.557], [3.474, 4.983, 24.368], [0.217, 6.331, 20.665], [1.72, 2.579, 22.357], [-0.02, 4.979, 24.372], [8.722, 7.833, 22.356], [5.229, 0.056, 22.545], [9.585, 3.736, 20.142], [3.169, 2.631, 13.771], [7.508, 4.604, 15.114], [2.644, 1.85, 17.31], [7.157, 1.342, 20.754], [7.093, 4.035, 12.514], [5.229, 9.084, 23.934], [5.223, 2.583, 22.354], [5.092, 8.646, 20.293], [6.975, 4.984, 24.372], [8.73, 0.484, 19.82], [9.635, 9.683, 15.82], [-0.03, 2.537, 24.312], [8.724, 3.834, 23.946], [5.224, 1.809, 20.148], [5.228, 5.304, 22.552], [6.137, 3.647, 19.786], [6.977, 6.423, 22.842], [3.636, 6.466, 20.675], [7.793, 5.562, 18.536], [1.73, 9.081, 23.935], [-0.019, 6.417, 22.839], [7.722, 2.867, 13.986], [1.902, 7.548, 17.944], [1.736, 7.828, 22.35], [6.969, 2.541, 24.315], [3.484, 7.79, 24.308], [8.728, 5.307, 22.56], [1.927, 7.329, 20.007], [3.476, 1.17, 22.834], [1.791, 0.202, 19.983], [2.036, 5.17, 18.905], [-0.002, 0.97, 20.739], [5.843, 9.862, 16.568], [-0.015, 7.788, 24.306], [7.817, 1.272, 15.545], [1.728, 5.301, 22.549], [8.728, 9.086, 23.94], [1.56, 9.126, 15.812], [1.588, 2.221, 19.018], [-0.022, 10.228, 24.365], [5.68, 5.471, 15.467], [2.126, 5.626, 16.897], [6.705, 6.819, 20.621], [1.725, 0.053, 22.546], [-0.024, 1.169, 22.839], [1.726, 3.833, 23.942], [2.187, 3.596, 16.38], [5.229, 7.832, 22.35], [4.16, 8.853, 14.553], [7.8, 1.691, 18.258], [0.299, 10.051, 13.491], [0.842, 1.171, 15.693], [3.944, 8.736, 16.672], [1.108, 3.849, 20.334], [5.718, 2.695, 14.82], [5.509, 4.577, 17.172], [8.858, 5.69, 16.453], [5.97, 1.488, 16.824], [3.363, 1.309, 20.779], [7.979, 9.213, 19.774], [8.71, 7.252, 19.85], [1.218, 3.265, 14.193], [4.358, 2.121, 18.292], [7.451, 9.074, 15.324], [5.398, 5.626, 19.09], [9.232, 3.602, 17.34], [3.826, 6.556, 16.341], [6.278, 2.111, 10.937], [0.513, 5.732, 15.847], [9.673, 2.987, 14.764]]}, "notes_on_the_results": {"known_limit": "Where our DFT code holds a lanthanide's 4f shell in the core, it uses pslibrary's PAW files with an added f projector. That projector was set by agreement with VASP, so a repeat in VASP isn't wholly independent. "}, "run_times": ["melt and quench of 2 cells with the learned potential PET-MAD, 64 runs (166 atoms): 2,069 to 6,482 s each on 4 vCPUs (AMD EPYC, Intel Xeon).", "r²SCAN relaxation in our DFT code, 128 runs (166 atoms): 449 to 12,205 s each on 16 vCPUs (AMD EPYC, Intel Xeon).", "HSE06 single point in our DFT code, 3 runs (166 atoms): 586 to 864 s each on 16 vCPUs (AMD EPYC, Intel Xeon)."]}